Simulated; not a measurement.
{"formula": "C22H26CdN8O6", "space_group": "P-1", "property": "relaxed structure and formation energy", "method": {"name": "r²SCAN+rVV10", "program": "dft", "known_error": "On molecular and organic crystals with hydrogen in our tests, none with a Hubbard U, it put 14 formation energies 0.1 eV per atom below their measured enthalpies, and made volumes 5% too small, on average. Its competing phases and elements may have used any of our builds. Put on one zero, their energies agreed within 0.13 meV per atom in nine of ten, but about one magnetic run in fifty ended in another state."}, "notes": ["The hull is built from a list of measured and predicted phases of these elements, in the same method. Most of those were relaxed by a learned potential and then loosely by DFT, which in a few left the potential's cell as it was.", "The formation energy leaves out zero-point energy, which matters with so much hydrogen, and in our tests those of compounds rich in N–H bonds lay 0.06 to 0.19 eV per atom below their measured enthalpies.", "The cohesive energy is relative to free atoms, and not to free molecules.", "An organic compound can lie far above the hull and still keep, since its bonds change only over high barriers.", "The groups are judged by their atoms' distances, and leave out bonds to metals.", "A label such as C1 counts that element's sites, in the structure's order.", "The formation energy is relative to hcp Cd, graphite, O₂ molecules, N₂ molecules and H₂ molecules.", "Our list of phases has no other structure of this formula, so none was compared.", "In a crystal of molecules, the gap in r²SCAN+rVV10 was typically 35 to 45% narrower than by G₀W₀ in our tests."], "values": {"formation_energy_eV_per_atom": -0.168, "energy_above_hull_meV_per_atom": 274, "cohesive_energy_eV_per_atom": 4.73, "band_gap_eV": 3.55, "gap_is_direct": false, "least_direct_gap_eV": 3.57, "density_g_per_cm3": 1.79, "volume_Å3_per_atom": 8.98, "magnetic_order": "none", "covalent_groups_of_non_metals_per_formula_unit": {"C11H13N3": 2, "NO3": 2}, "dimensions_of_bonding": 0, "is_polar": false, "nearest_neighbours_Å": {"N–H": 1.02, "C–H": 1.08, "O–N": 1.24, "C–N": 1.32, "Cd–N": 2.28}, "neighbours": {"Cd": "4 N (2 at 2.28 and 2 at 2.36 Å) and 2 O at 2.42 Å [CdN₄O₂ octahedron, angles 75 to 105°]", "C1": "2 H at 1.09 Å (108° apart), 1 N at 1.49 Å and 1 C at 1.52 Å (N–C–C 105°)", "C2 and C7": "2 H at 1.09 to 1.10 Å (109° apart) and 2 C at 1.52 to 1.55 Å (C–C–C 102 to 103°)", "C3, C5, C8 and C11": "1 H at 1.08 Å and 2 C at 1.39 to 1.40 Å (C–C–C 117 to 122°)", "C4": "1 H at 1.10 Å, 2 C at 1.49 and 1.55 Å and 1 N at 1.49 Å", "C6": "2 N at 1.32 and 1.35 Å (112° apart) and 1 C at 1.49 Å", "C9 and C10": "1 N at 1.38 Å and 2 C at 1.39 to 1.41 Å", "O1": "1 N at 1.26 Å and 1 Cd at 2.42 Å (N–O–Cd 125°)", "O2 and O3": "1 N at 1.24 to 1.25 Å", "N1": "1 H at 1.02 Å, 2 C at 1.49 Å (C–N–C 106°) and 1 Cd at 2.36 Å", "N2": "3 O (1 at 1.24, 1 at 1.25 and 1 at 1.26 Å)", "N3": "2 C at 1.32 and 1.38 Å (106° apart) and 1 Cd at 2.28 Å", "N4": "1 H at 1.03 Å and 2 C at 1.35 and 1.38 Å (C–N–C 108°)", "H1": "1 N at 1.02 Å, facing 1 O at 2.15 Å (N–H···O 134°)", "H2, H3, H4, H5, H6, H7, H8, H9, H11, H12 and H13": "1 C at 1.08 to 1.10 Å", "H10": "1 N at 1.03 Å, facing 1 O at 1.81 Å (N–H···O 171°)"}, "lowest_mixture_of_other_formulas": [{"formula": "NH4CH2O2N", "space_group": "Ibam", "share_of_atoms": 0.349, "formation_energy_eV_per_atom": -0.731, "structure_is_from": "the Materials Project"}, {"formula": "C", "share_of_atoms": 0.318}, {"formula": "NH3", "space_group": "P2_13", "share_of_atoms": 0.254, "formation_energy_eV_per_atom": -0.365, "structure_is_from": "the Materials Project"}, {"formula": "Cd(OH)2", "space_group": "Cm", "share_of_atoms": 0.079, "formation_energy_eV_per_atom": -1.19, "structure_is_from": "the Materials Project"}], "energy_above_that_mixture_meV_per_atom": 274}, "structure": {"cell": {"a": 7.92, "b": 8.931, "c": 9.588, "alpha": 111.59, "beta": 112.72, "gamma": 93.4}, "sites": [["Cd", "1a", 0, 0, 0], ["C", "2i", 0.1057, 0.7357, 0.7119], ["C", "2i", 0.2359, 0.6182, 0.7005], ["C", "2i", 0.2512, 0.8566, 0.4593], ["C", "2i", 0.2683, 0.74, 0.9816], ["C", "2i", 0.2556, 0.7049, 0.3493], ["C", "2i", 0.3677, 0.8934, 0.1404], ["C", "2i", 0.3849, 0.6879, 0.8814], ["C", "2i", 0.4138, 0.6373, 0.3893], ["C", "2i", 0.4112, 0.9374, 0.6104], ["C", "2i", 0.43, 0.1301, 0.3471], ["C", "2i", 0.4279, 0.2822, 0.4586], ["O", "2i", 0.1307, 0.1182, 0.8626], ["O", "2i", 0.1481, 0.3756, 1.0134], ["O", "2i", 0.234, 0.3144, 0.8139], ["N", "2i", 0.0883, 0.7596, 0.8671], ["N", "2i", 0.1706, 0.2707, 0.8978], ["N", "2i", 0.2948, 0.0211, 0.1899], ["N", "2i", 0.4564, 0.087, 0.745], ["H", "2i", -0.016, 0.668, 0.8423], ["H", "2i", 0.033, 0.3098, 0.3939], ["H", "2i", 0.1692, 0.8551, 0.7259], ["H", "2i", 0.1298, 0.9096, 0.4277], ["H", "2i", 0.1356, 0.6373, 0.2287], ["H", "2i", 0.1616, 0.4927, 0.6634], ["H", "2i", 0.2348, 0.6397, 0.0135], ["H", "2i", 0.2943, 0.6162, 0.6139], ["H", "2i", 0.308, 0.3367, 0.4275], ["H", "2i", 0.3709, 0.1682, 0.7581], ["H", "2i", 0.4109, 0.5194, 0.2986], ["H", "2i", 0.4864, 0.796, 0.9095], ["H", "2i", 0.4606, 0.5975, 0.911]], "relaxed_in": "r²SCAN+rVV10", "before_relaxation": {"source": "a measured one from the Crystallography Open Database", "space_group": "P-1", "cell": {"a": 8.149, "b": 9.146, "c": 9.744, "alpha": 111.67, "beta": 112.32, "gamma": 93.8}, "sites": [["Cd", "1a", 0, 0, 0], ["C", "2i", 0.0726, 0.7075, 0.712], ["C", "2i", 0.2213, 0.619, 0.7057], ["C", "2i", 0.2652, 0.8524, 0.4659], ["C", "2i", 0.2668, 0.7502, 0.9826], ["C", "2i", 0.2686, 0.708, 0.3557], ["C", "2i", 0.3627, 0.9036, 0.1402], ["C", "2i", 0.3685, 0.7075, 0.8803], ["C", "2i", 0.4211, 0.6422, 0.3907], ["C", "2i", 0.4207, 0.931, 0.6145], ["C", "2i", 0.4241, 0.1332, 0.3478], ["C", "2i", 0.4236, 0.2797, 0.4619], ["O", "2i", 0.1342, 0.1144, 0.8647], ["O", "2i", 0.1413, 0.3668, 0.9973], ["O", "2i", 0.2395, 0.2989, 0.8136], ["N", "2i", 0.0853, 0.7624, 0.876], ["N", "2i", 0.1714, 0.2596, 0.8935], ["N", "2i", 0.2902, 0.0267, 0.1908], ["N", "2i", 0.4653, 0.0764, 0.7497], ["H", "2i", 0.005, 0.682, 0.8678], ["H", "2i", 0.0463, 0.3644, 0.3678], ["H", "2i", 0.0886, 0.7992, 0.6869], ["H", "2i", 0.1635, 0.8959, 0.4424], ["H", "2i", 0.1669, 0.6524, 0.2552], ["H", "2i", 0.1804, 0.5053, 0.6771], ["H", "2i", 0.2472, 0.6603, 0.0108], ["H", "2i", 0.2635, 0.6286, 0.6281], ["H", "2i", 0.3221, 0.3238, 0.4398], ["H", "2i", 0.396, 0.1423, 0.7616], ["H", "2i", 0.4182, 0.5436, 0.3131], ["H", "2i", 0.4424, 0.8042, 0.8945], ["H", "2i", 0.4472, 0.6382, 0.9091]]}}, "measured": ["Measured at an unlisted temperature: a = 8.149 Å, b = 9.146 Å, c = 9.744 Å, α = 111.67°, β = 112.32° and γ = 93.80° (Dai and Fu, Acta Crystallographica E, 2008; COD 2218970). The relaxed volume is 6.7% smaller. In the measured cell, the relaxed fractional coordinates put the farthest atom 0.68 Å from its measured place."], "notes_on_the_results": {"notes": ["DFT reaches this structure both by itself and after a learned potential has taken the relaxation's first steps. No distortion of lower symmetry was looked for, except any that an order of spins or orbitals brings, so the crystal may be unstable against one.", "Its volume ends 7% smaller than in the measured structure from which it began. The calculation leaves out thermal and zero-point expansion.", "The strongest bonds, judged by their lengths, form separate CdC₂₂O₆N₈H₂₆ groups, and the shortest contact between those is O–H at 1.81 Å. Between atoms other than H it is O–N at 2.83 Å.", "No moments survive from a start with parallel spins.", "The band gap is indirect, from the zone-boundary point k = (0.5, 0, 0) to the zone-boundary point k = (0, 0.5, −0.5). The least direct gap lies at Γ. Here k is in the reciprocal axes of the conventional cell."]}, "run_times": {"relaxation_and_ground_state": ["The learned potential PET-MAD, first guess at the structure, which DFT may not use (63 atoms): 41 s on 4 vCPUs (AMD EPYC).", "r²SCAN+rVV10 single point, 2 runs (63 atoms, 3×3×3 k-mesh, spin-polarised): 20 to 27 s each on 16 vCPUs (Intel Xeon).", "r²SCAN+rVV10 relaxation, 4 runs (63 atoms): from 18 s (12 k-points, 14 steps) to 2.3 min (3×3×3 k-mesh, 17 steps) on 16 vCPUs, summing to 3.3 min.", "r²SCAN+rVV10 single point with band energies, 2 runs (63 atoms, 3×3×3 k-mesh): 35 s (bands at 52 k-points) and 47 s (bands at 107 k-points) on 16 vCPUs (Intel Xeon).", "Together these used 90 vCPU-minutes."]}}